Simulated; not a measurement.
{"formula": "La2WO6", "space_group": "P2_12_12_1", "property": "point defect", "of": {"defect": "N on O's site", "site": ["O", "4a", 0.0011, 0.2928, 0.8162]}, "method": {"name": "r²SCAN supercell at one k-point, searched from several starting structures in PBEsol, corrected for its size, and set against HSE06's band edges", "program": "VASP 6.6.1, with our DFT code for the band edges and the permittivity, and pydefect 0.10.1 for the correction", "known_error": "Twenty-four acceptors' levels were 0.26 eV from measured ones on average, and mostly too deep; formation energies were 0.5 eV off for Schottky and Frenkel pairs, nearly all in halides, and a like calculation of neutral oxygen vacancies was 0.8 eV off."}, "notes": ["Its structure at a charge of +1 isn't described here, and may differ by bonds that are broken or made. Only the nearest neighbours are listed, so longer bonds may be left out. In such a compound of W, HSE06's gap may be too wide as well as too narrow, and the levels' depths err with it. The edges' error also passes into the formation energies of charged states, and of those with a shallow or localised carrier.", "The remaining notes are on the crystal's structure and ground state.", "In a wide-gap oxide of Ti, V, Nb, Ta, Mo or W, the gap in r²SCAN is typically 0 to 15% below the measured edge of absorption, by our tests."], "caution": "Some of these results are doubtful; see the notes after them.", "values": {"host_band_gap_eV": 4.75, "stable_charges": null, "transition_levels": [{"charges": "+3/+2", "above_valence_band_eV": 1.63, "below_conduction_band_eV": 3.12}, {"charges": "+2/+1", "above_valence_band_eV": null, "below_conduction_band_eV": null}, {"charges": "+1/-1", "above_valence_band_eV": null, "below_conduction_band_eV": null}], "formation_energy_with_fermi_level_at_valence_band_top_eV": {"+3": -3.14, "+2": -1.51, "+1": null, "0": 2.6, "-1": 4.01}, "formation_energy_with_fermi_level_in_mid_gap_eV": 1.64, "growth_for_these_energies": {"favours_the_defect": "most", "chemical_potentials_from_elements_at_0_K_eV": {"N": -1.03, "O": -3.61}, "in_equilibrium_with": ["N₂ gas at 1000 K and 1 bar", "elemental W", "solid La₆WO₁₂ from the Materials Project"]}, "unpaired_electrons": {"+3": 0, "+2": 1, "+1": 0, "-1": 0}, "capture_of_a_carrier": {"charge_before": 0, "captures": "electron", "zero_phonon_line_eV": 3.33, "relaxation_energy_eV": 1.12, "mean_phonon_energy_meV": 58, "huang_rhys_factor": 19.3, "classical_barrier_to_nonradiative_capture_eV": 1.08, "emission_peak_if_radiative_eV": 2.21, "emission_width_at_300_K_eV": 0.67}}, "structure": {"cell": {"a": 7.517, "b": 10.39, "c": 12.809}, "sites": [["La", "4a", 0.02, 0.2229, 0.4131], ["La", "4a", 0.0676, 0.0844, 0.9154], ["La", "4a", 0.2367, 0.0476, 0.1739], ["La", "4a", 0.2387, 0.5544, 0.3657], ["W", "4a", 0.0353, 0.3778, 0.1308], ["W", "4a", 0.051, 0.7287, 0.819], ["O", "4a", 0.0011, 0.2928, 0.8162], ["O", "4a", 0.0227, 0.5576, 0.7701], ["O", "4a", 0.0256, 0.2033, 0.081], ["O", "4a", 0.0286, 0.9433, 0.0704], ["O", "4a", 0.0496, 0.5451, 0.2069], ["O", "4a", 0.0986, 0.9474, 0.4814], ["O", "4a", 0.1514, 0.2485, 0.6107], ["O", "4a", 0.1746, 0.6571, 0.9351], ["O", "4a", 0.1747, 0.3042, 0.2485], ["O", "4a", 0.1768, 0.8821, 0.8505], ["O", "4a", 0.1788, 0.8518, 0.2943], ["O", "4a", 0.2509, 0.5897, 0.5556]], "relaxed_in": "r²SCAN", "starting_structure": "a calculated one from the Materials Project"}, "ground_state": {"method": "r²SCAN", "program": "our DFT code", "energy_above_hull_meV_per_atom": 7, "magnetic_order": "none"}, "notes_on_the_results": {"notes": ["Charges from +3 to −1 were calculated, in a supercell of 144 atoms whose images lie 12.8 Å apart. There, at one mean-value k-point, away from Γ, VASP relaxed 19 defect structures with PBEsol, and then, with r²SCAN, the best at each charge that the defect held. A relaxation stops, often at its first step in the second functional, once it is predicted to gain under 4 meV more in the first or 8 meV in the second, and that gain is counted. One that runs out of steps may have up to 50 meV left. The size correction (after Kumagai and Oba) uses a static permittivity of 28 to 48 by axis. Of three sites it is on the one that is lowest at a charge of −1, by 0.10 and 1.34 eV in PBEsol. Its other charges were started only there, and on another site its levels may differ. Of the twelve sites that O has, only three were calculated.", "Aligned by the mean electrostatic potential, HSE06's valence-band top lies 0.69 eV below r²SCAN's, and its conduction-band bottom 0.43 eV above r²SCAN's, whose gap is 3.63 eV with the supercell's settings. These values leave out spin–orbit coupling, which narrows the ground state's gap by 0.09 eV. Unless it is said below, a deep level stays put while those edges move, so its depth changes by that edge's shift.", "At a charge of −1, it has 1 W at 1.83 Å and 3 La at 2.52 to 2.59 Å, where O had 1 W at 1.90 Å and 3 La at 2.56 to 2.60 Å. At a charge of +2, with one unpaired electron and 81% of the atoms' spin on one N and one O, it has 1 O at 1.35 Å and 2 La at 2.63 to 2.69 Å, where O had 1 W at 1.90 Å and 3 La at 2.56 to 2.60 Å (of which 1 La is now 3.75 Å away and 1 W is now 2.20 Å away), and lies 1.2 Å off the site. At a charge of +3, it has 2 O at 1.41 to 1.46 Å and 1 La at 2.76 Å, where O had 1 W at 1.90 Å and 3 La at 2.56 to 2.60 Å (of which 2 La are now 3.19 to 4.11 Å away and 1 W is now 2.17 Å away), and lies 1.6 Å off the site.", "At a charge of 0 the defect can capture an electron from the conduction-band bottom, which frees 3.33 eV. The atoms then move, by 3.2 amu^½ Å in mass-weighted distance, and give 1.12 eV to phonons, so the emission peaks at 2.21 eV. Of that relaxation, 0.29 eV is the correction for the cell's size, mostly for the ions' polarisation beyond it. The motion and its forces are only those within the cell. By the forces that set off that motion, the phonons' mean energy is 58 meV, and so the Huang–Rhys factor is 19. That makes the band 0.60 eV wide at half its height in the cold, and 0.67 eV at 300 K. The two states' parabolas cross 1.1 eV up, which is the classical barrier to capture without light. Any error in HSE06's gap passes into these energies. This capture is at the level (0/−1), 1.42 eV above the valence-band top and 3.33 eV below the conduction-band bottom. That isn't among the levels above, since the state at a charge of 0 misses being stable by 0.42 eV where it comes nearest. In that state, with one unpaired electron and 62% of the atoms' spin on one N, it has 1 W at 1.93 Å and 3 La at 2.57 to 2.66 Å, where O had 1 W at 1.90 Å and 3 La at 2.56 to 2.60 Å. Stiff modes rule the phonons' mean energy, so the Huang–Rhys factor is a lower bound. The electron is taken from its band's edge, though by this method it first traps itself in this crystal, by 0.84 eV, which would lower the zero-phonon line by as much. In our tests in GaN, this method's emission peaks were 0.15 to 0.9 eV too low.", "The closed shell at a charge of +1 came out unstable beside a stable open one, from whose structure it wasn't started. So a lower form or spin of it may have been missed, and its energy and levels aren't settled.", "These numbers aren't settled, and are only for information. The charges that came out stable are +3, +2 and −1. With the Fermi level at the valence-band top, the formation energy came out at 0.46 eV at a charge of +1. Counted from the valence-band top, the runs put the level (+2/−1) at 1.84 eV.", "N₂ and O₂ are taken as no richer than at 1000 K and 1 bar, and all else is at 0 K. With the Fermi level less than 1.05 eV above the valence-band top, or less than 0.73 eV below the conduction-band bottom, its energy is below zero, so it would form until it had pushed the Fermi level back.", "The remaining notes are on the crystal's structure and ground state.", "The crystal lies 7 meV per atom above another structure of this formula, one from the Materials Project in space group P2_12_12_1 too but with its atoms arranged differently."]}, "run_times": {"this_property": ["Our DFT code, r²SCAN single point (72 atoms, 12 k-points): 78 s on 4 vCPUs (Intel Xeon Platinum 8259CL).", "Our DFT code, HSE06 single point with band energies (72 atoms, 4 k-points, bands at 5 k-points): 13 min on 32 vCPUs (AMD EPYC).", "Our DFT code, r²SCAN single point with band energies (72 atoms, 24 k-points, bands at 4 k-points): 2.6 min on 4 vCPUs (Intel Xeon 6975P-C).", "Our DFT code, r²SCAN DFPT Γ-point phonons, permittivity and Born charges with their ground state (72 atoms, 12 k-points, further k-points of its own for the field's response): 10 min on 16 vCPUs (AMD EPYC).", "pydefect, finite-size charge corrections, 22 runs: 2 to 3 s each on 4 vCPUs, summing to 53 s.", "Its runs, timed or not, include those on the perfect crystal, and any on an element, but not those behind its hull of competing phases."]}}